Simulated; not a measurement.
{"formula": "Zr4AlN2", "space_group": "Cmcm", "property": "Bader charges", "method": {"name": "r²SCAN, with Bader's analysis of the density", "program": "our DFT code", "known_error": "In our tests on over 100 crystals, our DFT code's and VASP's mean charges of an element differed by 0.01 e in the median, and by about 0.3 e at most, in perchlorates, where our DFT code's match a calculation with all the electrons."}, "notes": ["Sites are numbered by element in the order of the structure's list, and are given only where an element's atoms differ by 0.05 e or more.", "A Bader charge is not an oxidation state: in a salt it's usually smaller, and in an alloy it also counts how the atoms share the space.", "Our own script averages the atoms' charges, and gives any maximum of the density on a bond between two like atoms of a non-metal or metalloid to those atoms.", "Electrons between the atoms, as in an electride, count as an atom's unless the density has a maximum there."], "structure": {"cell": {"a": 3.366, "b": 11.265, "c": 11.694}, "sites": [["Zr", "4a", 0, 0, 0], ["Zr", "4c", 0, 0.4178, 0.25], ["Zr", "8f", 0, 0.2617, 0.6041], ["Al", "4c", 0, 0.1092, 0.25], ["N", "8f", 0, 0.3671, 0.061]], "relaxed_in": "r²SCAN", "starting_structure": "a calculated one from the Alexandria database"}, "values": {"mean_charges_e": {"Zr": 1.34, "Al": -1.43, "N": -1.95}, "charges_of_unlike_sites_e": {"Zr1": 1.68, "Zr2": 0.94, "Zr3": 1.36}, "mean_basin_volumes_Å3": {"Zr": 15.3, "Al": 23.8, "N": 13.0}}, "ground_state": {"method": "r²SCAN", "program": "our DFT code", "energy_above_hull_meV_per_atom": 48, "magnetic_order": "none"}, "run_times": {"this_property": ["Our DFT code, r²SCAN single point with Bader charges (14 atoms, 450 k-points): 11 s on 16 vCPUs (AMD EPYC)."]}}